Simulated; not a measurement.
{"formula": "CaCr2O4", "space_group": "Pmmn", "property": "Bader charges", "method": {"name": "r²SCAN+U (U = 1 eV on Cr), with Bader's analysis of the density", "program": "our DFT code", "known_error": "In our tests on over 100 crystals, our DFT code's and VASP's mean charges of an element differed by 0.01 e in the median, and by about 0.3 e at most, in perchlorates, where our DFT code's match a calculation with all the electrons."}, "notes": ["A Bader charge is not an oxidation state: in a salt it's usually smaller, and in an alloy it also counts how the atoms share the space.", "Our own script averages the atoms' charges, and gives any maximum of the density on a bond between two like atoms of a non-metal or metalloid to those atoms.", "The remaining notes are on the crystal's structure and ground state.", "A real form can lie above another if it is made at high pressure or temperature. DFT can also misrank two forms, as r²SCAN puts rutile above anatase, and hcp Co above bcc.", "In our tests on oxides, the gap in r²SCAN with a U missed measured ones by 0.5 eV on average, and was about as often too wide as too narrow.", "r²SCAN+U can choose the wrong magnetic order, or give one to a crystal that really has none."], "values": {"mean_charges_e": {"Ca": 1.61, "Cr": 1.82, "O": -1.31}, "mean_basin_volumes_Å3": {"Ca": 12.6, "Cr": 7.6, "O": 13.5}}, "structure": {"origin_choice": 2, "cell": {"a": 5.852, "b": 11.034, "c": 5.075}, "sites": [["Ca", "2a", 0.25, 0.25, 0.1488], ["Ca", "2b", 0.25, 0.75, 0.4619], ["Cr", "4c", 0, 0, 0], ["Cr", "4e", 0.25, 0.0088, 0.5101], ["O", "4e", 0.25, 0.0985, 0.8439], ["O", "4e", 0.25, 0.5881, 0.18], ["O", "8g", 0.0031, 0.6006, 0.6647]], "relaxed_in": "r²SCAN+U (U = 1 eV on Cr)", "starting_structure": "a measured one from the Crystallography Open Database"}, "ground_state": {"method": "r²SCAN+U", "program": "our DFT code", "energy_above_hull_meV_per_atom": 11, "magnetic_order": "antiferromagnetic"}, "notes_on_the_results": {"notes": ["The remaining notes are on the crystal's structure and ground state.", "The crystal lies 11 meV per atom above another structure of this formula, a measured one (COD 2002210) in space group Pnma."]}, "run_times": {"this_property": ["Our DFT code, r²SCAN+U single point with Bader charges (56 atoms, 60 k-points, spin-polarised): 64 s on 16 vCPUs (AMD EPYC)."]}}